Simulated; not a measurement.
{"formula": "Ti5Co4Ni", "space_group": "P4/mmm", "property": "altermagnetism and spin splitting", "method": {"name": "r²SCAN", "program": "dft", "known_error": "Its classing of a given order agreed with a second analysis for all 137 antiferromagnets in our tests, so it is as sure as the calculated order and structure."}, "notes": ["The remaining notes are on the crystal's structure and ground state.", "r²SCAN puts the magnetic metals Cr, Fe and Co too low in energy beside many of their compounds, so one that has been made can seem unstable, most of all where that element is among its competing phases.", "r²SCAN can give a metal moments that are too large, or that the real one lacks, and can choose the wrong order."], "values": {"is_altermagnet": false, "largest_spin_moment_within_a_sphere_μB": 1.45}, "structure": {"cell": {"a": 2.987, "c": 14.971}, "sites": [["Ti", "1a", 0, 0, 0], ["Ti", "2g", 0, 0, 0.1995], ["Ti", "2g", 0, 0, 0.399], ["Co", "2h", 0.5, 0.5, 0.0992], ["Co", "2h", 0.5, 0.5, 0.3], ["Ni", "1d", 0.5, 0.5, 0.5]], "relaxed_in": "r²SCAN", "starting_structure": "a calculated one from the Alexandria database"}, "ground_state": {"method": "r²SCAN", "program": "dft", "energy_above_hull_meV_per_atom": 18, "magnetic_order": "antiferromagnetic"}, "notes_on_the_results": {"notes": ["In the calculated order, spins are parallel out to 5.97 Å, and opposed in all of the Co2–Co2 pairs at 5.99 Å and in none of the Co1–Co1 pairs at 6.68 Å. An element's sites are numbered as they come in the structure. The real crystal's pattern can be another.", "It isn't an altermagnet, since a translation takes one spin's atoms to the other's, which makes the two spins' bands the same at every k-point. None of the orders that were searched is one."]}}